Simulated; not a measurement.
{"formula": "K3Sr2SbO6", "space_group": "C2/m", "property": "effective masses", "method": {"name": "r²SCAN without spin–orbit coupling or phonons, as the bare bands' conductivity masses, averaged over each edge's carriers at 300 K", "program": "The DFT code and BoltzTraP2 26.3.1", "known_error": "We have no test on bands as narrow as its holes', whose masses depend strongly on the functional, and whose real carriers often hop as small polarons, while in our tests the electrons' masses of 12 semiconductors were 8% off HSE06's."}, "notes": ["A carrier's mass is the harmonic mean over directions.", "The distance to the next band is the least at one k-point, among the states within 0.1 eV of the edge.", "Coordinates of k are in the reciprocal axes of the conventional cell.", "The remaining notes are on the crystal's structure and ground state.", "The gap in r²SCAN is typically 20 to 30% too narrow, by our tests."], "structure": {"cell": {"a": 6.126, "b": 10.603, "c": 6.474, "beta": 108.59}, "sites": [["K", "2a", 0, 0, 0], ["K", "4g", 0, 0.3359, 0], ["Sr", "4h", 0, 0.1669, 0.5], ["Sb", "2d", 0, 0.5, 0.5], ["O", "4i", 0.287, 0, 0.6869], ["O", "8j", 0.2011, 0.362, 0.6889]], "relaxed_in": "r²SCAN", "starting_structure": "a calculated one from the Alexandria database"}, "values": {"electron_mass_mₑ": 0.44, "electron_masses_by_direction_mₑ": {"at 6° from [101]": 0.43, "at 3° from [10−1]": 0.45, "along b": 0.46}, "electron_density_of_states_mass_mₑ": 0.44, "effective_density_of_conduction_states_at_300_K_per_cm3": 7.2e+18, "conduction_bottom_at": "Γ", "distance_to_the_next_conduction_band_eV": 2.75, "hole_mass_mₑ": 4.7, "hole_masses_by_direction_mₑ": {"at 3° from a": 3.1, "along b": 3.8, "at 3° from the normal to the ab plane": 18}, "hole_density_of_states_mass_mₑ": 16, "effective_density_of_valence_states_at_300_K_per_cm3": 1.6e+21, "valence_top_at": "near k = (0.1, 1, 0.26)", "distance_to_the_next_valence_band_eV": 0.03}, "ground_state": {"method": "r²SCAN", "program": "dft", "energy_above_hull_meV_per_atom": 0, "magnetic_order": "none"}, "notes_on_the_results": {"notes": ["The valence band comes within 0.02 eV of its top at a point near k = (0.42, 0.5, 0.25) too."]}, "run_times": {"this_property": ["r²SCAN single point with band energies, 5 runs (12 atoms, 45 k-points): from 6 s (bands at 84 k-points) to 26 s (bands at 320 k-points) on 16 vCPUs, summing to 76 s.", "r²SCAN single point with band energies (12 atoms, 45 k-points, bands at 1 k-point): 10 s on 4 vCPUs (Intel Xeon).", "BoltzTraP2, band interpolation and Boltzmann transport (12 atoms, 7 bands, 608 irreducible k-points): 7 s on 4 vCPUs (AMD EPYC).", "Together these used 21 vCPU-minutes."]}}